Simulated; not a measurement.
{"property": "core-level binding energies and their shifts (XPS)", "surface": "bare Co(0001)", "species": "ZrCl4 (zirconium tetrachloride), adsorbed whole. Its Zr is bonded to 3 Co of the surface; 2 of its Cl are each bonded to 1 Co of the surface; 2 of its Cl are each bonded to 2 Co of the surface.", "structure_from": "r²SCAN+rVV10 in our DFT code relaxed it, after a search with a learned potential. It's the lowest structure found in which the adsorbate stays whole, and its reactions, which may lead lower, weren't searched for. In that functional it lies at -2.49 eV from the clean slab and the free adsorbate.", "series": ["Core levels after adsorption of compounds of Zr on bare Co(0001), changing the ligands", "Core levels after adsorption of the compounds MCl4 on bare Co(0001), changing the central atom M", "Core levels after adsorption of ZrCl4 on the close-packed faces of bare metals, changing the metal", "Core levels after adsorption of ZrCl4 on the metals, nitrides and oxides that meet in selective deposition, changing the surface"], "slab": "The slab was cut from the bulk crystal, with 4 atomic layers. The lowest 2 are held at the bulk's places. Here its cell has 64 Co, Zr and 4 Cl in all, on 0.84 nm², which makes 1.19 of the added species per nm².", "definition": "A binding energy is the energy that takes one electron out of that atom's core shell, with the other electrons relaxed and the nuclei held, as in the main line of an X-ray photoelectron spectrum (XPS). It counts from the Fermi level. For a shift from a gas, the clean face's work function is added. A shift is this line less the other, so that a positive one is a higher binding energy. Its initial-state part is the change in the depth of the shell's Kohn–Sham level without a hole, and its final-state part is the rest, which is negative where the hole is better screened. Satellites, multiplets and vibrations are left out.", "method": "Plane-wave PAW DFT in VASP 6.6.1, in r²SCAN, RPBE and PBEsol, all on that one structure, with a cutoff of 450 eV, real-space projectors, Gaussian smearing of 0.15 eV, a shifted 3×3 mesh, and the Coulomb kernel cut off across the vacuum. The PAW files are Co, Zr_sv and Cl_GW. Each energy is the difference of two self-consistent total energies, with and without the hole (ΔSCF). The hole is spherical and has no spin, and the rest of the core is frozen. The runs are spin-polarised, with a free moment. The electron goes to the Fermi level. Our own classical correction, for a charge and its mirror image with the calculated dipole, takes out the repulsion of the hole's periodic images. Charges are Bader's, from critic2, and count the hole's own. They're only a rough guide to a shift, since a hole makes its atom's basin swell, and the border between two atoms of one element moves easily. So a species' gain of Bader electrons overstates what the hole draws from the slab, most of all where its atom is bonded to the surface. A bond here is a distance within about 0.4 Å of the sum of two covalent radii.", "scale": "The calculation gives only differences, so each functional is made to match one measured line of each element, which no shift depends on: Zr 3d5/2 at 178.8 eV from the Fermi level in zirconium (as given by the X-Ray Data Booklet); Cl 2p3/2 at 207.39 eV in HCl gas (as given by Beach, 1985); Co 2p3/2 at 778.06 eV from the Fermi level in CoTe₂ (as given by Shelke et al., 2025).", "known_errors": "Our lab check was on faces of metals, clean and with atoms or small molecules. r²SCAN missed 19 measured shifts of the substrate's own top atoms by 0.07 eV on average, or 20% of their mean size (RPBE by 0.06 eV and PBEsol by 0.06 eV), and by 0.1 at most, and had the right sign in 15 of the 15 of 0.2 eV or more. It missed 34 binding energies by 0.20 eV on average, or 0.05% (RPBE by 0.26 eV and PBEsol by 0.27 eV), and by 0.7 at most. In a change of those from one species or surface to another it missed by 0.29 eV, or 23% of the changes' mean size. That met our own marks. It had no case like this one, with such a species on this sort of substrate, so these values' errors may be larger. A transition metal's own line in a compound is less sure: r²SCAN missed 6 measured shifts of Ti, Cr, Fe and Co between gases by 0.45 eV on average, or 18% (HSE06 by 0.30 eV). The scale of Zr and Co is set in a metallic crystal, and carries over to other materials less well. On such scales r²SCAN's binding energies of gases were off from measurements by -0.1 to +0.1 eV for Sn, -1.2 to -0.3 eV for Ti, -1.1 to -0.3 eV for Cr, +0.3 to +0.4 eV for Fe and +0.2 to +0.9 eV for Co (at most 0.3%), and no other element was tested. A distance between such a line and another element's has that error too, and shifts between like compounds should be surer. On the molecules by which we chose the PAW files, r²SCAN's shifts differed on average from those of all-electron PySCF, whose whole core relaxes, by 0.05 eV for Zr (2%; 4 molecules; 0.05 eV in the final-state part alone), 0.09 eV for Cl (3%; 7 molecules; 0.03 eV in the final-state part alone) and 0.04 eV for Co (5%; 2 molecules; 0.17 eV in the final-state part alone). In tests on Al, Cu or Ru, a line moved by 0.02 eV on average and 0.07 at most with the holes twice as far apart, at the same coverage (6 holes, in PBEsol); by 0.01 eV on average and 0.02 at most with a finer k-mesh (6 holes, in PBEsol); by 0.04 eV on average and 0.14 at most with a cutoff of 600 eV and exact projectors (6 holes, in r²SCAN). At the top of a tall species the holes' distance moved one by 0.11 eV. No thicker slab of a metal was tested. No shift of a surface species from a free molecule was checked against measurements, and such a one also has the error of the face's vacuum level. The lines are for this coverage, and include the field of the species in the other cells. In three PBEsol tests outside metals, a quarter of the coverage moved a line by 0.14 to 0.37 eV, or 14 to 27% of the species' change to the vacuum level. A line also depends on its structure: bonds 0.02 Å shorter moved one molecule's Hf 4f by 0.22 eV.", "substrate": {"about": "Its own lines are of a hole in a supercell of 36 atoms of the bulk crystal, at the slab's calculated lattice. The scales' crystals have lattices of their own, so even a pure metal's line can differ a little from the one that sets its scale.", "binding_energy_eV": {"Co 2p3/2": {"r²SCAN": 778.42, "RPBE": 778.29, "PBEsol": 778.35}}, "clean_face's_work_function_eV": {"r²SCAN": 5.01, "RPBE": 4.78, "PBEsol": 5.1}, "work_function_with_the_species_in_r²SCAN_eV": 4.73}, "lines": [{"line": "Zr 3d5/2", "atom": "Zr1", "which_is": "Zr in ZrCl4, bonded to 4 Cl, and to 3 Co of the surface", "atoms_like_it_with_itself": 1, "bond_lengths_ang": {"Cl": [2.49, 2.49, 2.54, 2.61], "surface Co": [2.28, 3.14, 3.14]}, "height_over_the_clean_face's_outermost_heavy_atom_ang": 2.1, "doubt": "The atom has a moment, so its measured line is split by the hole's spin, and this is only about the mean of those parts.", "binding_energy_eV": {"r²SCAN": 180.21, "RPBE": 180.11, "PBEsol": 180.07}, "shifts": [{"from": "free ZrCl4's Zr bonded to 4 Cl", "eV": {"r²SCAN": -4.12, "RPBE": -4.1, "PBEsol": -3.78}, "initial-state_part_in_r²SCAN_eV": -0.82, "final-state_part_in_r²SCAN_eV": -3.3}], "in_r²SCAN": {"bader_charge_without_and_with_the_hole_e": [1.92, 1.56], "species'_gain_of_bader_electrons_with_the_hole": 1.23, "moment_without_and_with_the_hole_muB": [-0.36, -1.05], "correction_for_the_hole's_images_already_included_eV": 0.0}}, {"line": "Cl 2p3/2", "atom": "Cl2", "which_is": "Cl in ZrCl4, bonded to Zr, and to 2 Co of the surface", "atoms_like_it_with_itself": 2, "bond_lengths_ang": {"Zr": [2.54], "surface Co": [2.53, 2.54]}, "height_over_the_clean_face's_outermost_heavy_atom_ang": 2.3, "binding_energy_eV": {"r²SCAN": 198.96, "RPBE": 198.94, "PBEsol": 198.95}, "shifts": [{"from": "free ZrCl4's Cl bonded to Zr", "eV": {"r²SCAN": -2.03, "RPBE": -2.18, "PBEsol": -1.96}, "initial-state_part_in_r²SCAN_eV": 0.64, "final-state_part_in_r²SCAN_eV": -2.67}], "in_r²SCAN": {"bader_charge_without_and_with_the_hole_e": [-0.63, -0.07], "species'_gain_of_bader_electrons_with_the_hole": 0.59, "range_of_the_like_atoms'_initial-state_shifts_from_this_one_eV": [0.0, 0.1], "correction_for_the_hole's_images_already_included_eV": -0.01}}, {"line": "Cl 2p3/2", "atom": "Cl3", "which_is": "Cl in ZrCl4, bonded to Zr, and to Co of the surface", "atoms_like_it_with_itself": 2, "bond_lengths_ang": {"Zr": [2.49], "surface Co": [2.49]}, "height_over_the_clean_face's_outermost_heavy_atom_ang": 2.6, "binding_energy_eV": {"r²SCAN": 198.48, "RPBE": 198.49, "PBEsol": 198.49}, "shifts": [{"from": "free ZrCl4's Cl bonded to Zr", "eV": {"r²SCAN": -2.51, "RPBE": -2.62, "PBEsol": -2.41}, "initial-state_part_in_r²SCAN_eV": -0.06, "final-state_part_in_r²SCAN_eV": -2.45}], "in_r²SCAN": {"bader_charge_without_and_with_the_hole_e": [-0.65, -0.04], "species'_gain_of_bader_electrons_with_the_hole": 0.62, "correction_for_the_hole's_images_already_included_eV": -0.03}}, {"line": "Co 2p3/2", "atom": "Co4", "which_is": "surface Co bonded to 9 Co, and to Cl and Zr of the species", "atoms_like_it_with_itself": 2, "bond_lengths_ang": {"Co": "2.46 to 2.52", "species Cl": [2.49], "species Zr": [3.14]}, "height_over_the_clean_face's_outermost_heavy_atom_ang": 0.1, "doubt": "The atom has a moment, so its measured line is split by the hole's spin, and this is only about the mean of those parts.", "binding_energy_eV": {"r²SCAN": 778.3, "RPBE": 778.12, "PBEsol": 778.18}, "shifts": [{"from": "the substrate's own line", "eV": {"r²SCAN": -0.12, "RPBE": -0.17, "PBEsol": -0.17}, "initial-state_part_in_r²SCAN_eV": -0.12, "final-state_part_in_r²SCAN_eV": 0.0}], "in_r²SCAN": {"bader_charge_without_and_with_the_hole_e": [0.11, 0.0], "moment_without_and_with_the_hole_muB": [1.85, 0.52], "correction_for_the_hole's_images_already_included_eV": 0.0}}, {"line": "Co 2p3/2", "atom": "Co5", "which_is": "surface Co bonded to 9 Co, and to Cl of the species", "atoms_like_it_with_itself": 4, "bond_lengths_ang": {"Co": "2.42 to 2.51", "species Cl": [2.53]}, "height_over_the_clean_face's_outermost_heavy_atom_ang": 0.1, "doubt": "The atom has a moment, so its measured line is split by the hole's spin, and this is only about the mean of those parts.", "binding_energy_eV": {"r²SCAN": 778.24, "RPBE": 778.08, "PBEsol": 778.14}, "shifts": [{"from": "the substrate's own line", "eV": {"r²SCAN": -0.18, "RPBE": -0.21, "PBEsol": -0.21}, "initial-state_part_in_r²SCAN_eV": -0.18, "final-state_part_in_r²SCAN_eV": 0.0}], "in_r²SCAN": {"bader_charge_without_and_with_the_hole_e": [0.09, -0.02], "moment_without_and_with_the_hole_muB": [1.84, 0.51], "correction_for_the_hole's_images_already_included_eV": 0.0}}, {"line": "Co 2p3/2", "atom": "Co6", "which_is": "surface Co bonded to 9 Co, and to Zr of the species", "atoms_like_it_with_itself": 1, "bond_lengths_ang": {"Co": "2.29 to 2.51", "species Zr": [2.28]}, "height_over_the_clean_face's_outermost_heavy_atom_ang": -0.2, "doubt": "The atom has a moment, so its measured line is split by the hole's spin, and this is only about the mean of those parts.", "binding_energy_eV": {"r²SCAN": 778.52, "RPBE": 778.39, "PBEsol": 778.42}, "shifts": [{"from": "the substrate's own line", "eV": {"r²SCAN": 0.1, "RPBE": 0.1, "PBEsol": 0.07}, "initial-state_part_in_r²SCAN_eV": -0.1, "final-state_part_in_r²SCAN_eV": 0.2}], "in_r²SCAN": {"bader_charge_without_and_with_the_hole_e": [-0.44, -0.46], "moment_without_and_with_the_hole_muB": [1.31, 0.2], "correction_for_the_hole's_images_already_included_eV": 0.0}}], "agreement_of_the_functionals": {"shifts_whose_sign_they_agree_on": 5, "shifts_whose_sign_they_disagree_on": 0, "other_shifts_within_0.1_eV_of_zero_in_one_or_more": 1, "their_mean_span": "0.15 eV, or 10% of the shifts' mean size"}, "clean_face's_top_atoms'_binding_energies_in_r²SCAN_eV": ["Co bonded to 9 Co, 0.0 Å deep: 778.28", "Co bonded to 12 Co, 1.9 Å deep: 778.47"], "structure": {"about": "In Å, with z along the outward normal. The atoms with lines are numbered, and the rest of the species and the slab's nearest atoms follow.", "cell_ang": [[9.853, 0.0, 0.0], [-4.927, 8.533, 0.0], [0.0, 0.0, 19.0]], "atoms": ["Zr1 0.00 0.00 0.00", "Cl2 2.20 1.27 0.17", "Cl3 -1.26 2.08 0.54", "Co4 1.23 -2.13 -1.94", "Co5 2.47 0.02 -2.02", "Co6 -0.02 -0.01 -2.28", "Cl -2.26 -1.30 0.08", "Cl 1.16 -2.13 0.54", "Co -1.28 0.75 -4.04", "Co 0.01 -1.47 -4.05", "Co 1.26 0.73 -4.04", "Co 2.43 -1.41 -3.98", "Co 3.69 0.71 -4.00", "Co 1.25 2.13 -2.03", "Co 4.93 -0.01 -2.11", "Co 3.71 2.14 -2.09", "Co -2.47 0.00 -2.03", "Co -1.23 -2.14 -2.03", "Co 3.69 -2.13 -2.11", "Co 0.00 -4.27 -2.10", "Co 2.48 -4.26 -2.09", "Co 1.24 -3.55 -3.98", "Co -1.24 2.13 -1.95", "Co -3.72 -2.15 -2.06", "Co -2.46 -1.41 -3.98", "Co -0.01 2.82 -3.98", "Co 2.45 2.85 -4.00", "Co 4.92 -1.43 -4.02", "Co 3.69 -3.55 -4.02", "Co -1.24 -3.55 -4.01"]}, "run_times": ["the ground state of a slab in VASP, in PBEsol and then RPBE and then r²SCAN (69 atoms): 4,801 s on 16 vCPUs (Intel Xeon).", "a core hole of a slab in VASP, in PBEsol and then RPBE and then r²SCAN, 6 runs (69 atoms): 4,865 to 8,802 s each on 16 vCPUs (AMD EPYC, Intel Xeon)."]}